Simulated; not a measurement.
{"formula": "Y3Fe", "space_group": "Pnma", "property": "magnetic ground state among collinear orders", "method": {"name": "r²SCAN", "program": "dft", "known_error": "On metals of V to Ni other than oxides and halides in our tests, it told rightly whether a magnet has a net moment or is an antiferromagnet in 82 of 96, made strong magnets' net moments 14% too large on average, and gave moments to 13 of 22 that have no magnetic order. Its competing phases and elements may have used any of our builds. Put on one zero, their energies agreed within 0.13 meV per atom in nine of ten, but about one magnetic run in fifty ended in another state."}, "notes": ["The moments are spins alone, and a site's is that within a sphere whose radius is about 0.4 of its atom's shortest bond.", "A label such as Y1 counts that element's sites, in the structure's order.", "r²SCAN puts the magnetic metals Cr, Fe and Co too low in energy beside many of their compounds, so one that has been made can seem unstable, most of all where that element is among its competing phases.", "Plain r²SCAN's moments in the antiferromagnetic metals that we tested were about right where the measured ones are large, but 1 to 2 μB too high where those are about 2 μB or less. Plain r²SCAN also gives moments, small or large, to many metals that have no magnetic order."], "caution": "Some of these results are doubtful; see the notes after them.", "values": {"magnetic_order": "antiferromagnetic", "kind_of_order_is_decided_in_this_method": true, "net_moment_μB_per_formula_unit": 0.0, "site_moments_μB": {"Y1": [0.05, -0.05], "Y2": [0.11, -0.11], "Fe": [2.44, -2.44]}, "list_of_orders": [{"order": "the ground state's order (spins opposed in all of the Fe–Fe pairs at 4.52 Å, all at 4.98 Å and none at 7.21 Å)", "energy_meV_per_magnetic_atom": -67}, {"order": "spins opposed in all of the Fe–Fe pairs at 4.52 Å, half at 4.98 Å and none at 7.21 Å", "energy_meV_per_magnetic_atom": -50}, {"order": "spins opposed in half of the Fe–Fe pairs at 4.52 Å, half at 4.98 Å and all at 7.21 Å", "energy_meV_per_magnetic_atom": -46}, {"order": "spins opposed in none of the Fe–Fe pairs at 4.52 Å, all at 4.98 Å and none at 7.21 Å", "energy_meV_per_magnetic_atom": -45}, {"order": "parallel spins", "energy_meV_per_magnetic_atom": 0}]}, "structure": {"cell": {"a": 7.265, "b": 9.333, "c": 6.455}, "sites": [["Y", "4c", 0.0437, 0.25, 0.1281], ["Y", "8d", 0.1781, 0.0625, 0.6704], ["Fe", "4c", 0.389, 0.25, 0.9631]], "relaxed_in": "r²SCAN", "starting_structure": "a calculated one from the Alexandria database"}, "ground_state": {"method": "r²SCAN", "program": "dft", "energy_above_hull_meV_per_atom": 132}, "notes_on_the_results": {"notes": ["By their coarse meshes of k-points, the list's energies can be several meV off.", "Spins are opposed in all of the Fe–Fe pairs at 4.56 Å and in all at 4.96 Å. The spins form alternating (011) layers, 2.3 to 3.0 Å apart.", "This is the lowest state found from 14 collinear starts. The list's distances and energies, per Fe, are from rougher runs with fewer k-points, on the structure relaxed from parallel spins. With the two compared states relaxed and with the full k-points, this state lies 72 meV per Fe below parallel spins. The list leaves out further states, from −44 up."]}}